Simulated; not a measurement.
{"formula": "La2ThSe5", "space_group": "Pnma", "property": "relaxed structure and formation energy", "method": {"name": "r²SCAN+rVV10", "program": "our DFT code"}, "notes": ["A learned potential took the relaxation's first steps, and DFT finished it. No distortion of lower symmetry was looked for, except any that an order of spins or orbitals brings, so the crystal may be unstable against one.", "The values with spin–orbit coupling rest on a further run, with no atom moved. All the others leave it out. In our tests on ThN and ThTe, the coupling raised the formation energy by 0.01 eV per atom in our DFT code, but by 0.06 and 0.03 in VASP.", "The hull is built from a list of measured and predicted phases of these elements, in the same method. Most of those were relaxed by a learned potential and then loosely by DFT, which in a few left the potential's cell as it was.", "In our tests the cohesive energies of Th to Cm missed by up to 1 eV per atom.", "A label such as Se1 counts that element's sites, in the structure's order.", "The formation energy is relative to double hcp La, fcc Th and trigonal Se.", "Our list of phases has no other structure of this formula, so none was compared.", "Thorium has no stable isotope, so this crystal is radioactive.", "The gap in r²SCAN+rVV10 is typically 20 to 30% too narrow, by our tests.", "With spin–orbit coupling a gap in r²SCAN+rVV10 is usually too narrow, so it needn't be nearer the real one than the gap without."], "caution": "Some of these results are doubtful; see the notes after them.", "structure": {"cell": {"a": 12.591, "b": 8.671, "c": 7.945}, "sites": [["La", "8d", 0.1772, 0.0003, 0.0257], ["Th", "4c", 0.009, 0.25, 0.5758], ["Se", "4c", 0.0014, 0.25, 0.9586], ["Se", "4c", 0.1872, 0.25, 0.3319], ["Se", "4c", 0.2832, 0.25, 0.8049], ["Se", "8d", 0.0962, 0.5436, 0.6664]], "relaxed_in": "r²SCAN+rVV10", "before_relaxation": {"source": "a calculated one from the Materials Project", "space_group": "Pnma", "cell": {"a": 12.685, "b": 8.696, "c": 7.98}, "sites": [["La", "8d", 0.1775, 0.0001, 0.0244], ["Th", "4c", 0.0084, 0.25, 0.5744], ["Se", "4c", 0.0015, 0.25, 0.9566], ["Se", "4c", 0.1868, 0.25, 0.3317], ["Se", "4c", 0.2841, 0.25, 0.8049], ["Se", "8d", 0.097, 0.5423, 0.6652]]}}, "values": {"formation_energy_eV_per_atom": -2.278, "energy_above_hull_meV_per_atom": 0, "cohesive_energy_eV_per_atom": 5.82, "band_gap_eV": 1.42, "gap_is_direct": true, "least_direct_gap_eV": 1.42, "density_g_per_cm3": 6.93, "volume_Å3_per_atom": 27.11, "magnetic_order": "none", "formation_energy_with_spin_orbit_eV_per_atom": -2.277, "band_gap_with_spin_orbit_eV": 1.28, "least_direct_gap_with_spin_orbit_eV": 1.28, "dimensions_of_bonding": 3, "is_polar": false, "nearest_neighbours_Å": {"Th–Se": 2.86, "La–Se": 3.06}, "neighbours": {"La": "8 Se at 3.06 to 3.26 Å", "Th": "7 Se at 2.86 to 3.04 Å [1 more Se at 3.90 Å]", "Se1": "1 Th at 3.04 Å and 4 La (2 at 3.13 and 2 at 3.14 Å)", "Se2": "1 Th at 2.96 Å and 4 La (2 at 3.16 and 2 at 3.26 Å)", "Se3": "1 Th at 3.00 Å and 4 La (2 at 3.09 and 2 at 3.14 Å)", "Se4": "2 Th at 2.86 and 2.94 Å and 2 La at 3.06 and 3.09 Å"}, "lowest_mixture_of_other_formulas": [{"formula": "La2Se3", "space_group": "Pnma", "share_of_atoms": 0.625, "formation_energy_eV_per_atom": -2.356, "structure_is_by_analogy": true}, {"formula": "ThSe2", "space_group": "Pnma", "share_of_atoms": 0.375, "formation_energy_eV_per_atom": -2.036, "structure_is_from": "the Materials Project"}], "energy_above_that_mixture_meV_per_atom": -41}, "notes_on_the_results": {"notes": ["Through its 8 Se, La shares faces with 4 La, edges with 1 La and 4 Th, and corners with 6 La and 2 Th. Through its 7 Se, Th shares edges with 8 La and 2 Th, and corners with 4 La.", "The relaxed crystal is itself among the listed phases, one from the Materials Project, and the Materials Project or the COD lists a sample in its space group.", "No moments survive from a start with parallel spins.", "The band gap is direct, at Γ.", "Its band edges weren't searched for again with spin–orbit coupling, so its gap with that may be too wide."], "on_the_method": {"known_error": "On compounds with a large volume per atom in our tests, it missed measured formation enthalpies by 0.06 eV per atom and volumes by 1.7% on average. Its competing phases and elements may have used any of our builds. Put on one zero, their energies agreed within 0.13 meV per atom in nine of ten, but about one magnetic run in fifty ended in another state."}}, "run_times": {"relaxation_and_ground_state": ["The learned potential PET-MAD, first guess at the structure, which DFT may not use (32 atoms): 15 s on 4 vCPUs (AMD EPYC).", "Our DFT code, r²SCAN+rVV10 single point, 2 runs (32 atoms): 21 s (48 k-points) and 24 s (18 k-points, spin-polarised) on 16 vCPUs (AMD EPYC).", "Our DFT code, r²SCAN+rVV10 single point (32 atoms, 8 k-points): 23 s on 4 vCPUs (AMD EPYC).", "Our DFT code, r²SCAN+rVV10 relaxation (32 atoms, 18 k-points, 5 steps): 28 s on 16 vCPUs (AMD EPYC).", "Our DFT code, r²SCAN+rVV10 single point with band energies, 2 runs (32 atoms, 18 k-points): 14 s (bands at 4 k-points) and 32 s (bands at 47 k-points) on 16 vCPUs (AMD EPYC).", "Our DFT code, r²SCAN+rVV10+SOC single point with band energies (32 atoms, 8 k-points, bands at 11 k-points): 61 s on 16 vCPUs (AMD EPYC).", "Together these used 51 vCPU-minutes."]}}